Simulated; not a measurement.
{"formula": "VO2", "space_group": "P4/ncc", "property": "shifts of the vibrations at Γ with pressure", "method": {"name": "harmonic modes at Γ, from force constants by displacements in r²SCAN+U, in cells with 2% less and more volume, with the shape and atoms relaxed, in the same magnetic order", "program": "The DFT code, with our own scripts for the modes and their slopes", "known_error": "We haven't tested a magnet's slopes against measurement, but in 14 insulators without moments, half of 62 measured slopes, all under 10 cm⁻¹ per GPa, were met within 0.4."}, "notes": ["A Grüneisen parameter is −d ln ν/d ln V, and a slope is that times the frequency over the bulk modulus, both at zero pressure and 0 K.", "In our tests, two codes' Grüneisen parameters differed by up to 0.15 for lines above 170 cm⁻¹, and mostly by up to 0.4 for those from 90 to 150, and none under 90 was compared. For a line near 90 cm⁻¹ that pressure softens fast, they were −5.9 and −4.4.", "Polar modes are taken at their transverse frequencies.", "The remaining notes are on the crystal's structure and ground state.", "r²SCAN+U can choose the wrong magnetic order, or give one to a crystal that really has none.", "A U can give moments to a compound with one d electron that really has none, as it does the metal SrVO₃, and VO₂, whose ions really pair."], "caution": "The crystal's structure or ground state is in some doubt; see the notes after the results.", "values": {"highest_mode_slope_cm-1_per_GPa": -0.8, "highest_mode_gruneisen_parameter": -0.14, "least_gruneisen_parameter_of_modes_from_50_cm-1": -2.3, "modes": [{"frequency_cm-1": 98, "symmetry": "B1u", "allowed_in": "neither Raman nor infrared", "gruneisen_parameter": -2.3, "slope_cm-1_per_GPa": -1.4, "kinetic_energy_and_motion": "O 77%, V 23%"}, {"frequency_cm-1": 120, "symmetry": "A2g", "allowed_in": "neither Raman nor infrared", "gruneisen_parameter": -1.2, "slope_cm-1_per_GPa": -0.9, "kinetic_energy_and_motion": "V 83%, O 17%"}, {"frequency_cm-1": 123, "symmetry": "B1g", "allowed_in": "Raman", "gruneisen_parameter": -0.7, "slope_cm-1_per_GPa": -0.6, "kinetic_energy_and_motion": "V 72%, O 28%"}, {"frequency_cm-1": 140, "symmetry": "A1u", "allowed_in": "neither Raman nor infrared", "gruneisen_parameter": 4.6, "slope_cm-1_per_GPa": 4.1, "kinetic_energy_and_motion": "V 71%, O 29%"}, {"frequency_cm-1": 142, "symmetry": "Eu", "allowed_in": "infrared", "gruneisen_parameter": 0.1, "slope_cm-1_per_GPa": 0.1, "kinetic_energy_and_motion": "V 62%, O 38%"}, {"frequency_cm-1": 145, "symmetry": "Eg", "allowed_in": "Raman", "gruneisen_parameter": 1.6, "slope_cm-1_per_GPa": 1.5, "kinetic_energy_and_motion": "V 59%, O 41%"}, {"frequency_cm-1": 148, "symmetry": "B1g", "allowed_in": "Raman", "gruneisen_parameter": 0.2, "slope_cm-1_per_GPa": 0.1, "kinetic_energy_and_motion": "O 70%, V 30%"}, {"frequency_cm-1": 153, "symmetry": "B2u", "allowed_in": "neither Raman nor infrared", "gruneisen_parameter": -1.4, "slope_cm-1_per_GPa": -1.4, "kinetic_energy_and_motion": "O 90%"}, {"frequency_cm-1": 159, "symmetry": "A1g", "allowed_in": "Raman", "gruneisen_parameter": 1.1, "slope_cm-1_per_GPa": 1.1, "kinetic_energy_and_motion": "V 82%, O 18%"}, {"frequency_cm-1": 168, "symmetry": "Eg", "allowed_in": "Raman", "gruneisen_parameter": 1.8, "slope_cm-1_per_GPa": 1.9, "kinetic_energy_and_motion": "O 50%, V 50%"}, {"frequency_cm-1": 172, "symmetry": "A2u", "allowed_in": "infrared", "gruneisen_parameter": 1.48, "slope_cm-1_per_GPa": 1.6, "kinetic_energy_and_motion": "V 80%, O 20%"}, {"frequency_cm-1": 176, "symmetry": "Eu", "allowed_in": "infrared", "gruneisen_parameter": 0.43, "slope_cm-1_per_GPa": 0.5, "kinetic_energy_and_motion": "V 54%, O 46%"}, {"frequency_cm-1": 179, "symmetry": "B1g", "allowed_in": "Raman", "gruneisen_parameter": 0.57, "slope_cm-1_per_GPa": 0.7, "kinetic_energy_and_motion": "O 62%, V 38%"}, {"frequency_cm-1": 183, "symmetry": "B2g", "allowed_in": "Raman", "gruneisen_parameter": 0.17, "slope_cm-1_per_GPa": 0.2, "kinetic_energy_and_motion": "O 67%, V 33%"}, {"frequency_cm-1": 185, "symmetry": "B1u", "allowed_in": "neither Raman nor infrared", "gruneisen_parameter": 1.48, "slope_cm-1_per_GPa": 1.8, "kinetic_energy_and_motion": "V 59%, O 41%"}, {"frequency_cm-1": 190, "symmetry": "Eg", "allowed_in": "Raman", "gruneisen_parameter": 0.62, "slope_cm-1_per_GPa": 0.8, "kinetic_energy_and_motion": "V 62%, O 38%"}, {"frequency_cm-1": 198, "symmetry": "Eu", "allowed_in": "infrared", "gruneisen_parameter": 1.38, "slope_cm-1_per_GPa": 1.7, "kinetic_energy_and_motion": "O 85%, V 15%"}, {"frequency_cm-1": 201, "symmetry": "B2u", "allowed_in": "neither Raman nor infrared", "gruneisen_parameter": 1.85, "slope_cm-1_per_GPa": 2.4, "kinetic_energy_and_motion": "O 78%, V 22%"}, {"frequency_cm-1": 211, "symmetry": "B2g", "allowed_in": "Raman", "gruneisen_parameter": 0.52, "slope_cm-1_per_GPa": 0.7, "kinetic_energy_and_motion": "V 57%, O 43%"}, {"frequency_cm-1": 213, "symmetry": "Eg", "allowed_in": "Raman", "gruneisen_parameter": 0.86, "slope_cm-1_per_GPa": 1.2, "kinetic_energy_and_motion": "O 78%, V 22%"}, {"frequency_cm-1": 222, "symmetry": "A1u", "allowed_in": "neither Raman nor infrared", "gruneisen_parameter": 1.26, "slope_cm-1_per_GPa": 1.8, "kinetic_energy_and_motion": "O 67%, V 33%"}, {"frequency_cm-1": 224, "symmetry": "A1g", "allowed_in": "Raman", "gruneisen_parameter": 1.38, "slope_cm-1_per_GPa": 2.0, "kinetic_energy_and_motion": "V 57%, O 43%"}, {"frequency_cm-1": 224, "symmetry": "A2g", "allowed_in": "neither Raman nor infrared", "gruneisen_parameter": 0.91, "slope_cm-1_per_GPa": 1.3, "kinetic_energy_and_motion": "O 70%, V 30%"}, {"frequency_cm-1": 233, "symmetry": "B1u", "allowed_in": "neither Raman nor infrared", "gruneisen_parameter": -0.13, "slope_cm-1_per_GPa": -0.2, "kinetic_energy_and_motion": "O 98%"}, {"frequency_cm-1": 234, "symmetry": "B1g", "allowed_in": "Raman", "gruneisen_parameter": 0.12, "slope_cm-1_per_GPa": 0.2, "kinetic_energy_and_motion": "O 77%, V 23%"}, {"frequency_cm-1": 241, "symmetry": "Eg", "allowed_in": "Raman", "gruneisen_parameter": 1.27, "slope_cm-1_per_GPa": 1.9, "kinetic_energy_and_motion": "O 54%, V 46%"}, {"frequency_cm-1": 251, "symmetry": "Eu", "allowed_in": "infrared", "gruneisen_parameter": 0.55, "slope_cm-1_per_GPa": 0.9, "kinetic_energy_and_motion": "O 92%"}, {"frequency_cm-1": 265, "symmetry": "B2u", "allowed_in": "neither Raman nor infrared", "gruneisen_parameter": 0.55, "slope_cm-1_per_GPa": 0.9, "kinetic_energy_and_motion": "V 77%, O 23%"}, {"frequency_cm-1": 268, "symmetry": "A2g", "allowed_in": "neither Raman nor infrared", "gruneisen_parameter": 3.6, "slope_cm-1_per_GPa": 6.2, "kinetic_energy_and_motion": "O 67%, V 33%"}, {"frequency_cm-1": 269, "symmetry": "B2g", "allowed_in": "Raman", "gruneisen_parameter": 0.56, "slope_cm-1_per_GPa": 1.0, "kinetic_energy_and_motion": "O 100%"}, {"frequency_cm-1": 278, "symmetry": "B2u", "allowed_in": "neither Raman nor infrared", "gruneisen_parameter": 1.3, "slope_cm-1_per_GPa": 2.3, "kinetic_energy_and_motion": "V 60%, O 40%"}, {"frequency_cm-1": 286, "symmetry": "Eu", "allowed_in": "infrared", "gruneisen_parameter": -0.18, "slope_cm-1_per_GPa": -0.3, "kinetic_energy_and_motion": "O 73%, V 27%"}, {"frequency_cm-1": 290, "symmetry": "Eg", "allowed_in": "Raman", "gruneisen_parameter": 0.68, "slope_cm-1_per_GPa": 1.3, "kinetic_energy_and_motion": "O 85%"}, {"frequency_cm-1": 297, "symmetry": "A2u", "allowed_in": "infrared", "gruneisen_parameter": 2.48, "slope_cm-1_per_GPa": 4.7, "kinetic_energy_and_motion": "V 61%, O 39%"}, {"frequency_cm-1": 299, "symmetry": "Eu", "allowed_in": "infrared", "gruneisen_parameter": 0.36, "slope_cm-1_per_GPa": 0.7, "kinetic_energy_and_motion": "O 68%, V 32%"}, {"frequency_cm-1": 305, "symmetry": "Eg", "allowed_in": "Raman", "gruneisen_parameter": 0.15, "slope_cm-1_per_GPa": 0.3, "kinetic_energy_and_motion": "O 64%, V 36%"}, {"frequency_cm-1": 313, "symmetry": "B2g", "allowed_in": "Raman", "gruneisen_parameter": 2.86, "slope_cm-1_per_GPa": 5.7, "kinetic_energy_and_motion": "V 67%, O 33%"}, {"frequency_cm-1": 314, "symmetry": "A1g", "allowed_in": "Raman", "gruneisen_parameter": 2.3, "slope_cm-1_per_GPa": 4.6, "kinetic_energy_and_motion": "O 53%, V 47%"}, {"frequency_cm-1": 319, "symmetry": "Eu", "allowed_in": "infrared", "gruneisen_parameter": 1.23, "slope_cm-1_per_GPa": 2.5, "kinetic_energy_and_motion": "O 77%, V 23%"}, {"frequency_cm-1": 320, "symmetry": "Eg", "allowed_in": "Raman", "gruneisen_parameter": 1.23, "slope_cm-1_per_GPa": 2.5, "kinetic_energy_and_motion": "V 75%, O 25%"}, {"frequency_cm-1": 323, "symmetry": "Eg", "allowed_in": "Raman", "gruneisen_parameter": 0.57, "slope_cm-1_per_GPa": 1.2, "kinetic_energy_and_motion": "O 75%, V 25%"}, {"frequency_cm-1": 323, "symmetry": "A2u", "allowed_in": "infrared", "gruneisen_parameter": 0.29, "slope_cm-1_per_GPa": 0.6, "kinetic_energy_and_motion": "O 85%, V 15%"}, {"frequency_cm-1": 324, "symmetry": "Eu", "allowed_in": "infrared", "gruneisen_parameter": 1.46, "slope_cm-1_per_GPa": 3.0, "kinetic_energy_and_motion": "V 73%, O 27%"}, {"frequency_cm-1": 326, "symmetry": "A1u", "allowed_in": "neither Raman nor infrared", "gruneisen_parameter": 1.59, "slope_cm-1_per_GPa": 3.3, "kinetic_energy_and_motion": "V 58%, O 42%"}, {"frequency_cm-1": 326, "symmetry": "A2u", "allowed_in": "infrared", "gruneisen_parameter": 0.07, "slope_cm-1_per_GPa": 0.1, "kinetic_energy_and_motion": "O 93%"}, {"frequency_cm-1": 331, "symmetry": "B1u", "allowed_in": "neither Raman nor infrared", "gruneisen_parameter": 2.2, "slope_cm-1_per_GPa": 4.7, "kinetic_energy_and_motion": "V 60%, O 40%"}, {"frequency_cm-1": 338, "symmetry": "Eu", "allowed_in": "infrared", "gruneisen_parameter": 1.04, "slope_cm-1_per_GPa": 2.2, "kinetic_energy_and_motion": "O 81%, V 19%"}, {"frequency_cm-1": 347, "symmetry": "B1g", "allowed_in": "Raman", "gruneisen_parameter": 2.13, "slope_cm-1_per_GPa": 4.7, "kinetic_energy_and_motion": "V 51%, O 49%"}, {"frequency_cm-1": 348, "symmetry": "A2g", "allowed_in": "neither Raman nor infrared", "gruneisen_parameter": 0.16, "slope_cm-1_per_GPa": 0.3, "kinetic_energy_and_motion": "O 98%"}, {"frequency_cm-1": 348, "symmetry": "A1u", "allowed_in": "neither Raman nor infrared", "gruneisen_parameter": 0.0, "slope_cm-1_per_GPa": 0.0, "kinetic_energy_and_motion": "O 83%, V 17%"}, {"frequency_cm-1": 352, "symmetry": "Eg", "allowed_in": "Raman", "gruneisen_parameter": 0.86, "slope_cm-1_per_GPa": 1.9, "kinetic_energy_and_motion": "O 65%, V 35%"}, {"frequency_cm-1": 355, "symmetry": "B2u", "allowed_in": "neither Raman nor infrared", "gruneisen_parameter": 1.07, "slope_cm-1_per_GPa": 2.4, "kinetic_energy_and_motion": "V 85%"}, {"frequency_cm-1": 359, "symmetry": "B1u", "allowed_in": "neither Raman nor infrared", "gruneisen_parameter": 1.18, "slope_cm-1_per_GPa": 2.7, "kinetic_energy_and_motion": "V 56%, O 44%"}, {"frequency_cm-1": 363, "symmetry": "A1g", "allowed_in": "Raman", "gruneisen_parameter": 0.63, "slope_cm-1_per_GPa": 1.5, "kinetic_energy_and_motion": "O 60%, V 40%"}, {"frequency_cm-1": 365, "symmetry": "A2u", "allowed_in": "infrared", "gruneisen_parameter": 1.18, "slope_cm-1_per_GPa": 2.8, "kinetic_energy_and_motion": "O 95%"}, {"frequency_cm-1": 368, "symmetry": "A1g", "allowed_in": "Raman", "gruneisen_parameter": 0.14, "slope_cm-1_per_GPa": 0.3, "kinetic_energy_and_motion": "O 97%"}, {"frequency_cm-1": 371, "symmetry": "Eu", "allowed_in": "infrared", "gruneisen_parameter": 1.7, "slope_cm-1_per_GPa": 4.0, "kinetic_energy_and_motion": "V 80%, O 20%"}, {"frequency_cm-1": 373, "symmetry": "Eg", "allowed_in": "Raman", "gruneisen_parameter": 1.48, "slope_cm-1_per_GPa": 3.5, "kinetic_energy_and_motion": "O 77%, V 23%"}, {"frequency_cm-1": 385, "symmetry": "A2g", "allowed_in": "neither Raman nor infrared", "gruneisen_parameter": 0.86, "slope_cm-1_per_GPa": 2.1, "kinetic_energy_and_motion": "O 60%, V 40%"}, {"frequency_cm-1": 407, "symmetry": "B1u", "allowed_in": "neither Raman nor infrared", "gruneisen_parameter": 0.97, "slope_cm-1_per_GPa": 2.5, "kinetic_energy_and_motion": "V 69%, O 31%"}, {"frequency_cm-1": 409, "symmetry": "Eg", "allowed_in": "Raman", "gruneisen_parameter": 0.61, "slope_cm-1_per_GPa": 1.6, "kinetic_energy_and_motion": "O 76%, V 24%"}, {"frequency_cm-1": 411, "symmetry": "A1u", "allowed_in": "neither Raman nor infrared", "gruneisen_parameter": 0.9, "slope_cm-1_per_GPa": 2.4, "kinetic_energy_and_motion": "O 52%, V 48%"}, {"frequency_cm-1": 412, "symmetry": "B2g", "allowed_in": "Raman", "gruneisen_parameter": 0.74, "slope_cm-1_per_GPa": 1.9, "kinetic_energy_and_motion": "V 84%, O 16%"}, {"frequency_cm-1": 418, "symmetry": "B1g", "allowed_in": "Raman", "gruneisen_parameter": 1.1, "slope_cm-1_per_GPa": 2.9, "kinetic_energy_and_motion": "O 65%, V 35%"}, {"frequency_cm-1": 426, "symmetry": "Eu", "allowed_in": "infrared", "gruneisen_parameter": 1.0, "slope_cm-1_per_GPa": 2.7, "kinetic_energy_and_motion": "O 70%, V 30%"}, {"frequency_cm-1": 429, "symmetry": "A2g", "allowed_in": "neither Raman nor infrared", "gruneisen_parameter": 1.29, "slope_cm-1_per_GPa": 3.5, "kinetic_energy_and_motion": "V 61%, O 39%; stretches V–O"}, {"frequency_cm-1": 433, "symmetry": "A1g", "allowed_in": "Raman", "gruneisen_parameter": 1.03, "slope_cm-1_per_GPa": 2.8, "kinetic_energy_and_motion": "O 58%, V 42%"}, {"frequency_cm-1": 439, "symmetry": "Eu", "allowed_in": "infrared", "gruneisen_parameter": 0.41, "slope_cm-1_per_GPa": 1.1, "kinetic_energy_and_motion": "O 64%, V 36%"}, {"frequency_cm-1": 448, "symmetry": "B2u", "allowed_in": "neither Raman nor infrared", "gruneisen_parameter": 0.69, "slope_cm-1_per_GPa": 2.0, "kinetic_energy_and_motion": "O 78%, V 22%"}, {"frequency_cm-1": 453, "symmetry": "A1u", "allowed_in": "neither Raman nor infrared", "gruneisen_parameter": 0.89, "slope_cm-1_per_GPa": 2.6, "kinetic_energy_and_motion": "O 86%"}, {"frequency_cm-1": 463, "symmetry": "B2g", "allowed_in": "Raman", "gruneisen_parameter": 0.88, "slope_cm-1_per_GPa": 2.6, "kinetic_energy_and_motion": "O 79%, V 21%"}, {"frequency_cm-1": 466, "symmetry": "Eg", "allowed_in": "Raman", "gruneisen_parameter": 0.81, "slope_cm-1_per_GPa": 2.4, "kinetic_energy_and_motion": "O 55%, V 45%"}, {"frequency_cm-1": 483, "symmetry": "Eu", "allowed_in": "infrared", "gruneisen_parameter": 0.41, "slope_cm-1_per_GPa": 1.3, "kinetic_energy_and_motion": "O 70%, V 30%"}, {"frequency_cm-1": 494, "symmetry": "B1u", "allowed_in": "neither Raman nor infrared", "gruneisen_parameter": 0.77, "slope_cm-1_per_GPa": 2.4, "kinetic_energy_and_motion": "O 89%"}, {"frequency_cm-1": 501, "symmetry": "B2g", "allowed_in": "Raman", "gruneisen_parameter": 0.84, "slope_cm-1_per_GPa": 2.7, "kinetic_energy_and_motion": "O 87%"}, {"frequency_cm-1": 504, "symmetry": "Eg", "allowed_in": "Raman", "gruneisen_parameter": 0.56, "slope_cm-1_per_GPa": 1.8, "kinetic_energy_and_motion": "O 72%, V 28%"}, {"frequency_cm-1": 509, "symmetry": "B1g", "allowed_in": "Raman", "gruneisen_parameter": 1.08, "slope_cm-1_per_GPa": 3.5, "kinetic_energy_and_motion": "O 82%, V 18%; stretches V–O"}, {"frequency_cm-1": 516, "symmetry": "A2u", "allowed_in": "infrared", "gruneisen_parameter": 1.75, "slope_cm-1_per_GPa": 5.8, "kinetic_energy_and_motion": "O 74%, V 26%; stretches V–O"}, {"frequency_cm-1": 517, "symmetry": "A1g", "allowed_in": "Raman", "gruneisen_parameter": 0.76, "slope_cm-1_per_GPa": 2.5, "kinetic_energy_and_motion": "O 100%"}, {"frequency_cm-1": 518, "symmetry": "B1g", "allowed_in": "Raman", "gruneisen_parameter": 1.14, "slope_cm-1_per_GPa": 3.8, "kinetic_energy_and_motion": "O 83%, V 17%; stretches V–O"}, {"frequency_cm-1": 519, "symmetry": "A1u", "allowed_in": "neither Raman nor infrared", "gruneisen_parameter": 0.79, "slope_cm-1_per_GPa": 2.6, "kinetic_energy_and_motion": "O 71%, V 29%"}, {"frequency_cm-1": 521, "symmetry": "B2u", "allowed_in": "neither Raman nor infrared", "gruneisen_parameter": 0.73, "slope_cm-1_per_GPa": 2.4, "kinetic_energy_and_motion": "O 99%"}, {"frequency_cm-1": 523, "symmetry": "A2g", "allowed_in": "neither Raman nor infrared", "gruneisen_parameter": 0.69, "slope_cm-1_per_GPa": 2.3, "kinetic_energy_and_motion": "O 79%, V 21%"}, {"frequency_cm-1": 564, "symmetry": "Eu", "allowed_in": "infrared", "gruneisen_parameter": 1.48, "slope_cm-1_per_GPa": 5.3, "kinetic_energy_and_motion": "O 89%; stretches V–O"}, {"frequency_cm-1": 564, "symmetry": "Eg", "allowed_in": "Raman", "gruneisen_parameter": 1.53, "slope_cm-1_per_GPa": 5.5, "kinetic_energy_and_motion": "O 89%; stretches V–O"}, {"frequency_cm-1": 565, "symmetry": "A2u", "allowed_in": "infrared", "gruneisen_parameter": 0.49, "slope_cm-1_per_GPa": 1.8, "kinetic_energy_and_motion": "O 80%, V 20%"}, {"frequency_cm-1": 630, "symmetry": "A1g", "allowed_in": "Raman", "gruneisen_parameter": 1.33, "slope_cm-1_per_GPa": 5.3, "kinetic_energy_and_motion": "O 97%; stretches V–O"}, {"frequency_cm-1": 631, "symmetry": "B2u", "allowed_in": "neither Raman nor infrared", "gruneisen_parameter": 1.34, "slope_cm-1_per_GPa": 5.4, "kinetic_energy_and_motion": "O 97%; stretches V–O"}, {"frequency_cm-1": 643, "symmetry": "B1u", "allowed_in": "neither Raman nor infrared", "gruneisen_parameter": 1.1, "slope_cm-1_per_GPa": 4.5, "kinetic_energy_and_motion": "O 96%; stretches V–O"}, {"frequency_cm-1": 645, "symmetry": "B2g", "allowed_in": "Raman", "gruneisen_parameter": 0.89, "slope_cm-1_per_GPa": 3.7, "kinetic_energy_and_motion": "O 95%; stretches V–O"}, {"frequency_cm-1": 647, "symmetry": "Eu", "allowed_in": "infrared", "gruneisen_parameter": 1.03, "slope_cm-1_per_GPa": 4.2, "kinetic_energy_and_motion": "O 95%; stretches V–O"}, {"frequency_cm-1": 651, "symmetry": "Eg", "allowed_in": "Raman", "gruneisen_parameter": 0.99, "slope_cm-1_per_GPa": 4.1, "kinetic_energy_and_motion": "O 96%; stretches V–O"}, {"frequency_cm-1": 708, "symmetry": "A2g", "allowed_in": "neither Raman nor infrared", "gruneisen_parameter": 1.03, "slope_cm-1_per_GPa": 4.6, "kinetic_energy_and_motion": "O 94%; stretches V–O"}, {"frequency_cm-1": 712, "symmetry": "A1u", "allowed_in": "neither Raman nor infrared", "gruneisen_parameter": 0.96, "slope_cm-1_per_GPa": 4.3, "kinetic_energy_and_motion": "O 95%; stretches V–O"}, {"frequency_cm-1": 824, "symmetry": "A2u", "allowed_in": "infrared", "gruneisen_parameter": -0.02, "slope_cm-1_per_GPa": -0.1, "kinetic_energy_and_motion": "O 75%, V 25%; stretches V–O"}, {"frequency_cm-1": 826, "symmetry": "A2g", "allowed_in": "neither Raman nor infrared", "gruneisen_parameter": -0.01, "slope_cm-1_per_GPa": 0.0, "kinetic_energy_and_motion": "O 75%, V 25%; stretches V–O"}, {"frequency_cm-1": 830, "symmetry": "A1u", "allowed_in": "neither Raman nor infrared", "gruneisen_parameter": 0.02, "slope_cm-1_per_GPa": 0.1, "kinetic_energy_and_motion": "O 75%, V 25%; stretches V–O"}, {"frequency_cm-1": 842, "symmetry": "A1g", "allowed_in": "Raman", "gruneisen_parameter": -0.1, "slope_cm-1_per_GPa": -0.6, "kinetic_energy_and_motion": "O 73%, V 27%; stretches V–O"}, {"frequency_cm-1": 859, "symmetry": "Eu", "allowed_in": "infrared", "gruneisen_parameter": 0.14, "slope_cm-1_per_GPa": 0.7, "kinetic_energy_and_motion": "O 83%, V 17%; stretches V–O"}, {"frequency_cm-1": 866, "symmetry": "Eg", "allowed_in": "Raman", "gruneisen_parameter": 0.09, "slope_cm-1_per_GPa": 0.5, "kinetic_energy_and_motion": "O 82%, V 18%; stretches V–O"}, {"frequency_cm-1": 870, "symmetry": "Eu", "allowed_in": "infrared", "gruneisen_parameter": 0.14, "slope_cm-1_per_GPa": 0.8, "kinetic_energy_and_motion": "O 83%, V 17%; stretches V–O"}, {"frequency_cm-1": 877, "symmetry": "Eg", "allowed_in": "Raman", "gruneisen_parameter": 0.1, "slope_cm-1_per_GPa": 0.6, "kinetic_energy_and_motion": "O 80%, V 20%; stretches V–O"}, {"frequency_cm-1": 884, "symmetry": "B1g", "allowed_in": "Raman", "gruneisen_parameter": 0.24, "slope_cm-1_per_GPa": 1.4, "kinetic_energy_and_motion": "O 84%, V 16%; stretches V–O"}, {"frequency_cm-1": 894, "symmetry": "B1u", "allowed_in": "neither Raman nor infrared", "gruneisen_parameter": 0.15, "slope_cm-1_per_GPa": 0.8, "kinetic_energy_and_motion": "O 84%, V 16%; stretches V–O"}, {"frequency_cm-1": 906, "symmetry": "B2g", "allowed_in": "Raman", "gruneisen_parameter": 0.14, "slope_cm-1_per_GPa": 0.8, "kinetic_energy_and_motion": "O 82%, V 18%; stretches V–O"}, {"frequency_cm-1": 931, "symmetry": "B2u", "allowed_in": "neither Raman nor infrared", "gruneisen_parameter": -0.14, "slope_cm-1_per_GPa": -0.8, "kinetic_energy_and_motion": "O 81%, V 19%; stretches V–O"}], "bulk_modulus_GPa": 157, "percent_change_of_axes_for_1_percent_of_volume": {"a": 0.45, "c": 0.11}}, "measured": ["Measured on VO2 (monoclinic M1, P21/c): bulk modulus 213 GPa (300 K, high-pressure powder XRD).", "Measured on VO2 (monoclinic M1, P21/c): bulk modulus 194 GPa (single crystal, 300 K, single-crystal XRD equation of state)."], "structure": {"origin_choice": 2, "cell": {"a": 8.463, "c": 7.63}, "sites": [["V", "16g", 0.0475, 0.7272, 0.1256], ["O", "16g", 0.0905, 0.0889, 0.3757], ["O", "16g", 0.0981, 0.744, 0.3756]], "relaxed_in": "r²SCAN+U (U = 1 eV on V)", "starting_structure": "a calculated one from the Materials Project"}, "ground_state": {"method": "r²SCAN+U", "program": "dft", "energy_above_hull_meV_per_atom": 15, "magnetic_order": "antiferromagnetic"}, "notes_on_the_results": {"notes": ["A separate calculation of its harmonic spectrum, by frozen waves, found no imaginary mode at its own wavevectors.", "The remaining notes are on the crystal's structure and ground state.", "The crystal lies 15 meV per atom above another structure of this formula, one from our own calculations in space group P2_1/c.", "Another structure of this formula, a measured one (COD 3000344) in space group P2_1/c, lies 6 meV per atom below the crystal."]}, "run_times": {"this_property": ["r²SCAN+U relaxation in a fixed cell, 7 runs (48 atoms, 5×5×5 k-mesh, spin-polarised): from 57 s (2 steps) to 3.0 min (5 steps) on 16 vCPUs (AMD EPYC), summing to 12 min.", "r²SCAN+U finite-difference Γ-point phonons with their ground state, 3 runs (48 atoms, 54 k-points, spin-polarised): 29 to 57 min each on 16 vCPUs, summing to 1.9 h.", "Together these used 34 vCPU-hours."]}}